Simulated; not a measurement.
{"property": "capture of carriers at a defect's level", "host": "monoclinic HfO₂", "formula": "HfO2", "space_group": "P2_1/c", "defect": "S on a site of O next to Sc on a site of Hf", "symbol": "S_O–Sc_Hf", "level": "(+3/+2)", "lies_on": "site 2 of O's 2 kinds (3 Hf at a mean 2.08 Å in the crystal)", "series": ["Capture at the levels of S_O–Sc_Hf in monoclinic HfO₂", "Capture at the (+3/+2) level of S_O in monoclinic HfO₂, alone and with a neighbouring defect", "Capture at the (+3/+2) level of Sc_Hf in monoclinic HfO₂, alone and with a neighbouring defect"], "method": "Every value is calculated by DFT, and not measured, in our plane-wave PAW DFT code. Each is under its method's name: the screened hybrid HSE06; DD-r²SCAN, which is r²SCAN with a share of 1/ε∞ = 0.22 of unscreened exact exchange; the middle-range hybrid HISS; or plain r²SCAN, whose gap is too narrow. The cell has 144 sites, on r²SCAN's lattice, with one mean-value k-point and smooth cutoffs centred on 510 eV (HSE06 and HISS) and 540 eV (DD-r²SCAN and r²SCAN). Each charge's start came from a search of many sites, shapes and spins in r²SCAN and HSE06, on an earlier build. HSE06 relaxed those starts. To find two states that a downhill path joins, one charge's structure is then given the other charge and relaxed. Each method relaxed both states at those spins, and followed each along the line through the minima, with closed shells kept unpolarised. Lower electronic states were searched for at both minima's structures, and not at the other points. The points take a looser SCF tolerance than the default, which moved a test's energy by under 0.2 meV. Where the carrier leaves its orbital on the defect, the difference of the two curves is extended as a straight line. Levels have Kumagai and Oba's correction (Phys. Rev. B 89, 195205), and count from that method's own band edges. The ions beyond the cell are added, as a second vibration that a point charge displaces, to the relaxation energies, Huang–Rhys factors, light, barriers and cross-sections. Cross-sections follow Alkauskas, Yan and Van de Walle (Phys. Rev. B 90, 075202), on each method's anharmonic curves. All take HSE06's electron–phonon coupling with the bands within 26 meV of the edge, uncorrected for the cell's charge, and a point charge's Sommerfeld factor at HSE06's harmonic mean mass. That analysis is by our own code. There is no spin–orbit coupling, dispersion term, vibrational entropy or narrowing of the gap by vibrations.", "lab_check": {"result": "This kind missed most of the marks that were set before it was compared with measurements. Only its levels passed. The figures are HSE06's, mostly for Si, Ge and GaN, and no gate oxide or silicon nitride was checked.", "levels": "Passed in HSE06 and DD-r²SCAN, and missed in the other two. 55 of 57 were found, and missed by 0.13 eV on average (10% of the gap), and by up to 0.67. DD-r²SCAN's missed by 0.13, HISS's by 0.18 and r²SCAN's by 0.28. Differences within a host missed by 0.14 eV, which is 90% of their mean size, though those over 0.2 eV had the right sign in 93% of pairs. The only three in oxides (Ga₂O₃ and ZnO) were all about 0.4 eV too shallow (34 to 71% of their depth). HSE06's gaps of GaN and AlN are 8% too narrow, and the other hybrids' 5 to 16% too wide. Oxides' gaps may be further off.", "relaxation_energies": "Missed. 20 were too large by 0.17 eV on average (53% of the measured mean), as an offset and not a factor, and the other hybrids' were larger still. In GaN about 0.07 eV of that comes from how the measured ones are defined. Changes within a host were good to 28%, and those over 0.1 eV had the right sign in 96% of pairs. Ten phonon energies were 37% too low, largely as they leave out the ions beyond the cell.", "light": "Missed. All 16 energies were too low, by 0.45 eV on average (17%; DD-r²SCAN's missed by 12% and HISS's by 11%) and by up to 1.3 in ZnO, though changes over 0.2 eV within a host all had the right sign. Ten widths in GaN were within 11% on average, but their order was unreliable.", "cross_sections": "Missed badly. 30 of 44 got a value. The 16 that release under three times their relaxation energy were off by a median factor of 10, and by up to 10⁵. The other 14 were off by a median factor of about 6,000, and by up to 10¹⁰ or more, nearly all too low, as were all 7 at attractive centres.", "barriers": "Missed. The cross-sections' own had a value for only 11, which missed by 0.02 eV on average, or as much as their size. Of the 16 classical barriers on the curves, 8 were under 0.1 eV, and the rest were 0.12 to 2.3 eV. So a high barrier or a small cross-section here doesn't show that the real capture is slow."}, "known_error": "A random sample, of 69 levels of 25 defects, was repeated in HSE06 in a cell about twice as large, at one k-point. In gaps over 2 eV the levels moved by 0.3% of the gap on average, the relaxation energies by 1.5% of their mean and the barriers by 5% of theirs. In narrower gaps those were 1.3%, 7% and 27%, the last mostly in a few cases. Cross-sections typically moved under twofold, but at worst by over 10⁵ (in Ge). By the later, fuller set of those repeats, about one in nine distances between the minima, and one in seven Huang–Rhys factors, moved by 10% or more. Searching 26 crossings in all coordinates changed their barriers by about 20% of their mean, and lowered 5 by over 0.1 eV. In a small cell, VASP's HSE06 repeated 172 sums of the two relaxation energies to 0.3% of their mean in the wider gaps, and to 0.5% in the narrower. In one more it ended in another electronic state, and was 55% higher. A barrier that rests on an extended curve is rough. Searching 61 defects again, with three times the random moves, found a lower state at 7 of their 183 stable charges (4%).", "definitions": "Q is the mass-weighted distance along the straight line from the higher charge's minimum (x = 0) to the lower's (x = 1). A charge's relaxation energy is its energy at the other's structure above its own minimum. Its phonon energy is from the cell's curvature along Q about that minimum, and its Huang–Rhys factor counts the phonons in its relaxation. A barrier on the curves is the least classical energy at which the two states meet, with the carrier at its band's edge. Tunnelling or a crossing off the line can make a real activation energy far lower, and a repulsive centre's field adds to it. Marcus's is (released − λ)²/4λ, for the mean relaxation energy λ, where the two are within twofold. A capture is inverted if it releases more than the final charge's relaxation energy. Light's energies are vertical ones, between the level and that band's edge. They're given where they lie in the gap and both charges keep the carrier on the defect, and don't show that it glows. A width is at half height, for a Gaussian. It takes one vibration along the line for all those in the cell, and so is narrower than they would give wherever soft and stiff ones both take part. A cross-section is for direct capture by many phonons alone, into one final structure, and is the coefficient over √(3kT/m), with the density-of-states mass. It leaves out capture through excited or hydrogen-like states, other vibrations, Auger capture and light, so a real one can be far larger. The carrier is taken to be in its band, though many oxides trap holes by themselves. A host's atom between the sites, with an empty site beside it, has sometimes just swung aside by about 1 Å, with its bonds whole. A small v is a vacancy.", "notes_with_values_in_HSE06_unless_they_name_another_method": ["In this host HSE06 traps a hole with no defect, about 0.11 eV from its band's edge. So a defect binds one only by as much as its level is deeper than that.", "Some of these results are doubtful; see the notes after them."], "band_gap_eV": {"HSE06": 5.72, "DD-r²SCAN": 6.58, "HISS": 6.58, "r²SCAN": 4.59}, "level_above_valence_band_eV": {"HSE06": 2.14, "DD-r²SCAN": 2.48, "HISS": 2.73, "r²SCAN": 1.17}, "distance_between_the_minima_u½Å": {"HSE06": 5.09, "DD-r²SCAN": 5.23, "HISS": 5.18, "r²SCAN": 5.06}, "longest_move_of_an_atom_Å": {"HSE06": 0.6, "DD-r²SCAN": 0.61, "HISS": 0.61, "r²SCAN": 0.59}, "part_of_each_relaxation_energy_from_ions_beyond_the_cell_eV": 0.28, "states": [{"charge": 3, "net_spin_μB": 0, "structure_in_HSE06": "One Sc lies 0.44 Å from a 7-fold site of Hf, with 6 O at 2.01 to 2.40 Å and 1 S at 2.48 Å. One S lies between the sites, with 2 O at 1.62 to 1.63 Å, 1 Sc at 2.48 Å and 4 Hf at 2.65 to 3.16 Å. A 3-fold site of O is empty, 2.40 Å from the Sc and 1.87 Å from the S. Those two atoms are 2.48 Å apart.", "relaxation_is_a_rough_one_from_an_extended_curve_in": "r²SCAN", "relaxation_energy_eV": {"HSE06": 2.48, "DD-r²SCAN": 2.59, "HISS": 2.94, "r²SCAN": 2.0}, "phonon_energy_meV": {"HSE06": 60, "DD-r²SCAN": 61, "HISS": 65, "r²SCAN": 56}, "Huang_Rhys_factor": {"HSE06": 40.0, "DD-r²SCAN": 41.0, "HISS": 45.0, "r²SCAN": 34.0}}, {"charge": 2, "net_spin_μB": 1, "structure_in_HSE06": "One Sc lies 0.41 Å from a 7-fold site of Hf, with 6 O at 2.01 to 2.34 Å and 1 S at 2.46 Å. One S lies between the sites, with 1 O at 1.62 Å, 1 Sc at 2.46 Å and 2 Hf at 2.63 to 2.90 Å. Those two atoms are 2.46 Å apart.", "relaxation_energy_eV": {"HSE06": 2.24, "DD-r²SCAN": 2.38, "HISS": 2.45, "r²SCAN": 2.23}, "phonon_energy_meV": {"HSE06": 26, "DD-r²SCAN": 26, "HISS": 27, "r²SCAN": 26}, "Huang_Rhys_factor": {"HSE06": 80.0, "DD-r²SCAN": 83.0, "HISS": 82.0, "r²SCAN": 79.0}}], "electron_capture": {"reaction": "S_O–Sc_Hf(+3) + e⁻ → S_O–Sc_Hf(+2)", "centre": "attractive", "energy_released_eV": {"HSE06": 3.58, "DD-r²SCAN": 4.1, "HISS": 3.84, "r²SCAN": 3.41}, "Marcus's_barrier_eV": {"HSE06": 0.16, "DD-r²SCAN": 0.26, "HISS": 0.12, "r²SCAN": 0.2}, "emitted_light_eV": {"HSE06": 1.34, "DD-r²SCAN": 1.72, "HISS": 1.39, "r²SCAN": 1.18}, "its_width_at_0_K_eV": {"HSE06": 0.51, "DD-r²SCAN": 0.52, "HISS": 0.52, "r²SCAN": 0.52}, "doubts_on_the_cross_section": "With the coupling at S_O–Sc_Hf(+3) instead, HSE06 gives 3.1e-19 cm². An attractive centre often captures much faster through its hydrogen-like states.", "direct_multiphonon_cross_section_at_300_K_cm²": {"HSE06": 2.2e-20, "DD-r²SCAN": 3.5e-23, "HISS": 9.4e-21, "r²SCAN": 3e-19}, "its_range_among_the_hybrids_in_decades": 2.8, "in_HSE06": {"coupling_eV_per_u½Å": 0.0018, "coupling_taken_at": "S_O–Sc_Hf(+2)", "Sommerfeld_factor_at_300_K": 31.0, "coefficient_at_300_K_cm³_per_s": 2.1e-13, "cross_section_cm²": {"150 K": 2.3e-20, "450 K": 4.2e-20}, "its_activation_energy_near_300_K_eV": 0.02}}, "hole_capture": {"reaction": "S_O–Sc_Hf(+2) + h⁺ → S_O–Sc_Hf(+3)", "centre": "repulsive", "energy_released_eV": {"HSE06": 2.14, "DD-r²SCAN": 2.48, "HISS": 2.73, "r²SCAN": 1.17}, "barrier_on_the_curves_eV": {"HSE06": 0.04, "DD-r²SCAN": 0.0, "HISS": 0.01}, "Marcus's_barrier_eV": {"HSE06": 0.0, "DD-r²SCAN": 0.0, "HISS": 0.0, "r²SCAN": 0.11}, "absorbed_light_that_frees_the_carrier_eV": {"HSE06": 4.38, "DD-r²SCAN": 4.86, "HISS": 5.18, "r²SCAN": 3.4}, "doubts_on_the_cross_section": "With the coupling at S_O–Sc_Hf(+2) instead, HSE06 gives 1.3e-21 cm². A point charge overstates the repulsion of so heavy or weakly screened a carrier.", "direct_multiphonon_cross_section_at_300_K_cm²": {"HSE06": 7e-20, "DD-r²SCAN": 2.3e-19, "HISS": 1.6e-19, "r²SCAN": 1.2e-22}, "its_range_among_the_hybrids_in_decades": 0.5, "in_HSE06": {"coupling_eV_per_u½Å": 0.017, "coupling_taken_at": "S_O–Sc_Hf(+3)", "Sommerfeld_factor_at_300_K": 6.9e-06, "coefficient_at_300_K_cm³_per_s": 4.6e-13, "cross_section_cm²": {"150 K": 1.6e-21, "450 K": 4e-19}, "its_activation_energy_near_300_K_eV": 0.12}}, "agreement_between_methods": {"the_level_lies": {"in the gap's lower half": "HSE06, DD-r²SCAN, HISS and r²SCAN"}, "the_lower_barrier_on_the_curves_is": {"the hole's": "HSE06, DD-r²SCAN, HISS and r²SCAN"}, "the_electron's_capture_is": {"inverted": "HSE06, DD-r²SCAN, HISS and r²SCAN"}, "the_hole's_capture_is": {"not inverted": "HSE06, DD-r²SCAN, HISS and r²SCAN"}, "range_of_λ_among_the_hybrids_as_percent_of_its_mean": 13}, "atoms_in_HSE06": {"orbital_that_takes_the_carrier": "By Löwdin's projections at x = 0.4 and one k-point, which can make like atoms differ, it has 43% on S1 (mostly p) and 23% on O2 (mostly p), and 2% on the half of the atoms that is furthest from the defect.", "bonds_and_near_distances_that_change_most_Å_from_+3_to_+2": ["O2–S1 1.627 → 2.536", "O2–Hf6 2.631 → 2.158", "Hf2–S1 3.643 → 3.311", "Hf1–S1 3.159 → 2.896", "Hf4–S1 3.000 → 3.261", "Hf5–S1 3.653 → 3.435"], "columns": "atom | place at x = 0, in Å from the defect's middle | move to x = 1, in Å | moments at x = 0 and 1, in μB | Bader charges likewise", "nearest_atoms": ["Sc1 | -1.42 -0.33 0.37 | 0.03 0.00 0.01 | 0.00 0.01 | 2.10 2.10", "S1 | 0.68 -0.38 -0.94 | 0.15 0.19 0.28 | 0.00 0.50 | 1.12 0.41", "O1 | 0.30 -1.84 -0.37 | 0.04 0.13 -0.03 | 0.00 0.12 | -1.33 -1.30", "O2 | 0.55 -0.81 -2.51 | 0.10 -0.27 -0.53 | 0.00 0.09 | -1.32 -1.32", "O3 | -2.69 -1.55 1.35 | 0.01 0.00 -0.01 | 0.00 0.00 | -1.39 -1.39", "O5 | -0.26 -0.92 2.04 | 0.00 -0.03 0.04 | 0.00 0.01 | -1.37 -1.37", "O6 | 2.67 1.12 1.34 | 0.08 0.05 0.06 | 0.00 0.02 | -1.42 -1.42", "O7 | -1.75 1.14 -1.12 | 0.01 -0.01 0.01 | 0.00 0.02 | -1.40 -1.39", "O8 | -2.12 -1.46 -1.32 | 0.02 0.01 0.00 | 0.00 0.00 | -1.40 -1.41", "Hf1 | 2.02 2.40 -0.25 | 0.01 0.01 0.03 | 0.00 0.03 | 2.75 2.73", "Hf2 | 1.47 -0.04 2.60 | 0.01 0.01 -0.02 | 0.00 0.01 | 2.75 2.75", "O9 | 1.19 1.58 -2.02 | -0.04 -0.01 0.03 | 0.00 0.09 | -1.33 -1.28", "O10 | 0.15 3.14 -0.31 | 0.01 0.03 0.00 | 0.00 0.00 | -1.36 -1.37", "Hf3 | 2.55 0.10 -2.76 | -0.15 -0.08 -0.01 | 0.00 0.01 | 2.74 2.75", "Hf4 | -0.65 -2.69 -2.31 | 0.06 0.12 -0.06 | 0.00 0.01 | 2.77 2.78", "Hf5 | 4.12 -0.39 0.28 | 0.01 0.01 -0.01 | 0.00 0.00 | 2.77 2.77", "Hf6 | -0.16 -0.28 -4.99 | 0.04 -0.08 0.06 | 0.00 0.00 | 2.78 2.78"]}, "curves_in_HSE06": {"columns": "x | Q in u½Å | the cell's energy in eV above its own minimum, of S_O–Sc_Hf(+3) | of S_O–Sc_Hf(+2). Brackets mark a point that the curve leaves out, as one charge's electrons are changing their state there or before it, and a dash one that wasn't obtained.", "points": ["-0.37 | -1.87 | 2.669 | 5.535", "-0.29 | -1.49 | 1.453 | 4.210", "-0.21 | -1.06 | 0.626 | 3.225", "-0.15 | -0.78 | 0.304 | 2.772", "0.00 | 0.00 | 0.000 | 1.954", "0.20 | 1.02 | 0.283 | 1.226", "0.40 | 2.04 | 0.831 | 0.654", "0.60 | 3.06 | 1.387 | 0.277", "0.80 | 4.07 | 1.841 | 0.072", "1.00 | 5.09 | 2.196 | 0.000", "1.29 | 6.55 | 2.699 | 0.194", "1.49 | 7.59 | 3.215 | 0.629", "1.71 | 8.70 | 4.033 | 1.419", "1.93 | 9.83 | 5.230 | 2.615"]}, "host_crystal": {"primitive_cell_Å": ["5.1136 0.0000 -0.0068", "0.0000 5.1816 0.0000", "-0.8647 0.0000 5.2237"], "supercell_matrix": [[-1, 2, -1], [1, 2, 1], [2, -1, -1]], "nearest_image_Å": 12.4, "means_over_directions_in_r²SCAN": {"optical_permittivity": 4.55, "static_permittivity": 17.6, "mean_longitudinal_optical_phonon_meV": 83}, "masses_of_one_band_and_valley_in_HSE06": {"electron": {"density_of_states": 1.6, "harmonic_mean": 1.3}, "hole": {"density_of_states": 3.1, "harmonic_mean": 2.7}}}, "notes_on_the_results": {"notes_with_values_in_HSE06_unless_they_name_another_method": ["In S_O–Sc_Hf(+3), S has left its site.", "At the other charge's structure S_O–Sc_Hf(+3) has a lower electronic state than the one whose values are given: by 0.08 eV in DD-r²SCAN (net spin 0 μB) and 0.10 eV in HISS (net spin 0 μB).", "In S_O–Sc_Hf(+2), S has left its site.", "S_O–Sc_Hf(+2) is never the lowest charge (a negative U), by at least 0.43 eV: +3 and +1 are equal at 1.71 eV from the valence band's edge.", "In DD-r²SCAN and HISS the carrier moves to other atoms on the way to the conduction band, and the curves follow it. Its first orbital might give a lower barrier.", "In DD-r²SCAN and HISS an atom moves by over 0.6 Å, so one straight vibration describes the change only roughly."]}, "run_times": ["HSE06 relaxation and search for lower electronic states in our DFT code, 3 runs (144 atoms): 31 to 58 s each on one H100.", "HSE06 in our DFT code: both charges' relaxations, the points of both curves, and the searches for lower electronic states (144 atoms): 316 s on one H100.", "HSE06 relaxation of the perfect supercell, and band edges in the primitive cell, in our DFT code (144 atoms): 19 s on one H200.", "HSE06 electron–phonon couplings with the band edges in our DFT code (144 atoms): 168 s on one H100.", "DD-r²SCAN in our DFT code: both charges' relaxations, the points of both curves, and the searches for lower electronic states (144 atoms): 464 s on one H100.", "DD-r²SCAN relaxation of the perfect supercell, and band edges in the primitive cell, in our DFT code (144 atoms): 17 s on one H200.", "HISS in our DFT code: both charges' relaxations, the points of both curves, and the searches for lower electronic states (144 atoms): 377 s on one H100.", "HISS relaxation of the perfect supercell, and band edges in the primitive cell, in our DFT code (144 atoms): 49 s on one H200.", "r²SCAN in our DFT code: both charges' relaxations, the points of both curves, and the searches for lower electronic states (144 atoms): 1,747 s on 32 vCPUs (AMD EPYC 9755).", "r²SCAN relaxation of the perfect supercell, and band edges in the primitive cell, in our DFT code (144 atoms): 20 s on 32 vCPUs (AMD EPYC)."]}